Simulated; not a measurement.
{"formula": "Cu2CoSnS4", "space_group": "I-42m", "property": "the electronic and static permittivities, Born charges and optical vibrations at Γ", "method": {"name": "the dielectric response, starting from the crystal as relaxed in r²SCAN+D3", "program": "our DFT code", "run_in": "r²SCAN+D3, with PBEsol+U's ε∞", "by_quantity": ["birefringence: PBEsol+U, on the structure from r²SCAN+D3, of the electrons alone, at long wavelengths; in size", "electronic permittivity: PBEsol+U, on the structure from r²SCAN+D3", "refractive index: PBEsol+U, on the structure from r²SCAN+D3, of the electrons alone, at long wavelengths"], "in_general": "Perturbation theory gives the electronic permittivity and, except in most magnets, the Born charges. Where it can't take the ground state's functional, another stands in. Harmonic vibrations give the ions' part. Against measurements, r²SCAN's electronic permittivity was typically 5% off (HSE06's 2%), at worst 31% high or 66% low, and the top frequency 3%. Across 120 crystals, r²SCAN's static permittivity was typically 4% off below 20, and 21% above. Our DFT code gives the electrons' response and force constants. A repeat uses VASP. Our own scripts take slopes where runs give only forces or Berry phases, impose symmetry and sum rules, find the modes, and apply Gonze and Lee's formulas."}, "caution": "Some of these results are doubtful; see the notes after them.", "structure": {"cell": {"a": 5.345, "c": 10.652}, "sites": [["Cu", "4d", 0, 0.5, 0.25], ["Co", "2a", 0, 0, 0], ["Sn", "2b", 0, 0, 0.5], ["S", "8i", 0.236, 0.236, 0.1316]], "relaxed_in": "r²SCAN+D3", "starting_structure": "a measured one from the Crystallography Open Database"}, "values": {"electronic_permittivity": "12.86 (in PBEsol+U, on the structure from r²SCAN+D3)", "static_permittivity": 14.6, "refractive_index": "3.586 (in PBEsol+U, on the structure from r²SCAN+D3)", "birefringence": "0.097 (in PBEsol+U, on the structure from r²SCAN+D3)", "lowest_optical_vibration_at_Γ_in_cm⁻¹": "81 (in r²SCAN+D3)", "highest_vibration_at_Γ_without_the_longitudinal_shift_in_cm⁻¹": "352 (in r²SCAN+D3)", "highest_vibration_at_Γ_with_the_longitudinal_shift_in_cm⁻¹": 354}, "notes_on_the_results": {"notes": ["Our DFT code calculated the vibrations at Γ and the Born charges in r²SCAN+D3, from the forces and the Berry phases with atoms moved, for the relaxed crystal, in its magnetic order and averaged over that order's domains. Perturbation theory here doesn't take that functional with spin, so the electronic permittivity is PBEsol+U's, on the same structure. HSE06 gave no electronic permittivity. The response to a field didn't converge with the k-points of our usual mesh, and no finer one was run. So PBEsol stood in, with a U of 3.32 eV on Co. In our tests PBEsol+U's value was 8 to 34% above HSE06's in seven magnets, so it doesn't compare well with another crystal's in HSE06.", "Electronic permittivity ε∞, with the ions held: 12.62 in the plane of a and b and 13.32 along c, with a mean of 12.86. Well below the gap and above the vibrations, the mean gives a refractive index of 3.586, and the birefringence is 0.097, with the higher index for a field along c.", "Born charges in e, as means over directions: Cu +0.57, Co +1.28 (principal values +1.00, +1.42 and +1.42), Sn +3.25 (principal values +2.82, +3.47 and +3.47), S −1.42 (principal values −2.23, −1.16 and −0.86).", "Static permittivity, with the ions free and the cell held: 14.7 in the plane of a and b and 14.5 along c, with a mean of 14.6. Of the 1.74 that the ions add to the mean, 0.51 comes from the vibration at 336 cm⁻¹ (kinetic energy 82% S and 16% Sn), 0.41 from that at 264 cm⁻¹ (73% S and 23% Cu) and 0.24 from that at 322 cm⁻¹ (60% S and 29% Co). The lowest vibration that adds 0.1 or more is at 81 cm⁻¹ (47% Cu, 27% Sn and 17% S), and adds 0.11. The polar vibrations' mean frequency, weighted by what each adds and taken over inverse squares, is 188 cm⁻¹.", "Optical vibrations at Γ, without the longitudinal shift, in cm⁻¹: 81* (×2), 90, 109* (×2), 111*, 165*, 173* (×2), 264* (×2), 291, 296, 316, 320* (×2), 322*, 325, 336* (×2), 352*. Those marked * are infrared-active. The lowest one's kinetic energy is 47% Cu, 27% Sn and 17% S, and the highest one's 85% S. With the field that a long polar wave brings, the highest frequency in any direction is 354 cm⁻¹.", "For comparison, the crystal was relaxed again and calculated wholly in PBEsol, with a U of 3.32 eV on Co, without dispersion forces. Its volume there is 0.1% larger. That gives a mean electronic permittivity of 13.15 and a static one of 15.0, with the lowest vibration at 80 cm⁻¹."], "on_the_method": {"caveats": ["Our DFT code calculated the vibrations at Γ and the Born charges in r²SCAN+D3, from the forces and the Berry phases with atoms moved, for the relaxed crystal, in its magnetic order and averaged over that order's domains. Perturbation theory here doesn't take that functional with spin, so the electronic permittivity is PBEsol+U's, on the same structure. HSE06 gave no electronic permittivity. The response to a field didn't converge with the k-points of our usual mesh, and no finer one was run. So PBEsol stood in, with a U of 3.32 eV on Co. In our tests PBEsol+U's value was 8 to 34% above HSE06's in seven magnets, so it doesn't compare well with another crystal's in HSE06."]}}, "run_times": {"this_calculation": ["Our DFT code, r²SCAN+D3 finite-difference Γ-point phonons with their ground state (16 atoms, 144 k-points, spin-polarised): 29 min on 16 vCPUs (AMD EPYC).", "Our DFT code, r²SCAN+D3 single point with Berry-phase polarisation, 25 runs (16 atoms, 7×7×7 k-mesh, spin-polarised): 5.3 to 13 min each on 16 vCPUs, summing to 3.1 h.", "Our DFT code, HSE06 single point (16 atoms, 30 k-points, spin-polarised): 62 s on 16 vCPUs (AMD EPYC).", "Our DFT code, HSE06 DFPT permittivity and Born charges with their ground state (16 atoms, 30 k-points, spin-polarised): 49 min on 32 vCPUs (AMD EPYC).", "Our DFT code, PBEsol+U single point, 6 runs (16 atoms, spin-polarised): from 11 s (25 k-points, light settings) to 20 s (30 k-points) on 4 vCPUs (Intel Xeon), summing to 95 s.", "Our DFT code, PBEsol+U single point, 3 runs (16 atoms, spin-polarised): from 17 s (192 k-points) to 42 s (144 k-points) on 16 vCPUs, summing to 78 s.", "Our DFT code, PBEsol+U search for the lowest filling of the orbitals, 3 runs (16 atoms, 15 k-points, spin-polarised, light settings): 20 to 30 s each on 4 vCPUs (Intel Xeon), summing to 73 s.", "Our DFT code, PBEsol+U single point with band energies, 4 runs (16 atoms, 144 k-points, spin-polarised): from 17 s (bands at 21 k-points) to 70 s (bands at 142 k-points) on 16 vCPUs, summing to 2.7 min.", "Our DFT code, PBEsol+U DFPT permittivity and Born charges with their ground state (16 atoms, 144 k-points, spin-polarised): 15 min on 32 vCPUs (AMD EPYC).", "Our DFT code, PBEsol+U relaxation (16 atoms, 64 k-points, spin-polarised, 5 steps): 16 s on 16 vCPUs (AMD EPYC).", "Our DFT code, PBEsol+U DFPT Γ-point phonons, permittivity and Born charges with their ground state (16 atoms, 144 k-points, spin-polarised): 38 min on 32 vCPUs (AMD EPYC).", "Together these used 114 vCPU-hours."]}}